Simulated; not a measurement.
{"formula": "Sn2(SO4)F2·H2O", "space_group": "P2_1/c", "property": "band gap under pressure", "method": {"name": "r²SCAN+rVV10, from cells of slightly less and more volume with the shape and atoms relaxed, at 0 K", "program": "dft", "known_error": "In our tests of r²SCAN on nine mostly stiff crystals without moments, the gap's dE/d ln V was on average 1.0 eV from the measured one and its dE/dP 7 meV per GPa, though a soft crystal's error per GPa can be many times that."}, "notes": ["The slopes leave out spin–orbit coupling, which can change them.", "The remaining notes are on the crystal's structure and ground state.", "The gap in r²SCAN+rVV10 is typically 20 to 30% too narrow, by our tests."], "caution": "Some of these results are doubtful; see the notes after them.", "values": {"gap_slope_with_pressure_meV_per_GPa": -25.2, "gap_slope_with_log_volume_eV": 0.63, "least_direct_gap_slope_with_log_volume_eV": 0.6, "hydrostatic_bulk_modulus_GPa": 24.8}, "structure": {"cell": {"a": 6.911, "b": 12.603, "c": 7.169, "beta": 90.5}, "sites": [["Sn", "4e", 0.1708, 0.1801, 0.1609], ["Sn", "4e", 0.2603, 0.0166, 0.6735], ["H", "4e", 0.4415, 0.6803, 0.452], ["H", "4e", 0.446, 0.732, 0.2512], ["S", "4e", 0.2582, 0.5857, 0.7312], ["O", "4e", 0.081, 0.5906, 0.8421], ["O", "4e", 0.2485, 0.0024, 0.0933], ["O", "4e", 0.2924, 0.6863, 0.6309], ["O", "4e", 0.4222, 0.566, 0.8652], ["O", "4e", 0.4864, 0.1806, 0.1671], ["F", "4e", 0.2418, 0.1333, 0.4589], ["F", "4e", 0.2697, 0.1627, 0.8374]], "relaxed_in": "r²SCAN+rVV10", "starting_structure": "a calculated one from the Materials Project"}, "ground_state": {"method": "r²SCAN+rVV10", "program": "dft", "energy_above_hull_meV_per_atom": 81, "band_gap_eV": 4.11, "band_gap_with_spin_orbit_eV": 4.07, "magnetic_order": "none"}, "notes_on_the_results": {"notes": ["With 2% less and more volume (steps of 0.02 in ln V), and the shape and atoms relaxed, the pressure changes by +0.53 and −0.46 GPa, which is a bulk modulus of 24.8 GPa. Each 1% of volume changes a by 0.29%, b by 0.49% and c by 0.22%, and the angles too.", "The r²SCAN+rVV10 gap changes by −13 meV when squeezed and by +12 meV when stretched, so dE/d ln V is 0.63 eV and dE/dP is −25.2 meV per GPa.", "The least direct gap changes by −12 meV when squeezed and by +12 meV when stretched, so its dE/d ln V is 0.60 eV and its dE/dP is −24.0 meV per GPa.", "A slope of under 1 eV in the volume is within the method's error, so even its sign is unsure."]}, "run_times": {"this_property": ["r²SCAN+rVV10 relaxation in a fixed cell, 9 runs (48 atoms, 64 k-points): from 56 s (1 step) to 3.3 min (8 steps) on 16 vCPUs, summing to 17 min.", "r²SCAN+rVV10 single point with band energies, 3 runs (48 atoms, 16 k-points, bands at 42 k-points): 22 to 31 s each on 16 vCPUs (Intel Xeon), summing to 77 s.", "Together these used 4.8 vCPU-hours."]}}